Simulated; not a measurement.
{"fragment": "Mo((CH3)3CN)2(N(CH3)2)2", "formula": "MoC12H30N4", "covered_by": "N(CH3)2*, 6 in the cell, or 3.4 a nm²", "face": "Mo(110)", "about": "Part of a network of reactions for the thermal atomic layer deposition of Mo on itself. The slab was cut from the crystal at rev-vdW-DF2's lattice (a = 3.149 Å), and is 6.7 Å thick, with its lowest 50% of atoms held. In rev-vdW-DF2's tests of this slab with Cl, CO and an adatom, a finer k-mesh than the energies' moved an energy of adsorption by up to 0.03 eV (1.5%), a wider cell (where the site was the same) by 0.02 eV (0.8%), and more held layers by 0.02 eV (0.9%), where the percentages are of those energies' mean size. ", "method": "Plane-wave PAW DFT in our DFT code. rev-vdW-DF2 made the structures and vibrations, from starts that learned potentials proposed, and r²SCAN+rVV10, optB88-vdW and RPBE are single points on those structures. optB88-vdW is close kin to rev-vdW-DF2, so their agreement shows little. RPBE has no dispersion, so it binds large fragments too weakly, to the slab and to each other. A star marks what is adsorbed. Energies are electronic, with no zero-point energy unless they say so. PET-MAD ran with D3 dispersion. The slab is Mo100, with its lowest 50 atoms held, in a cell of 1.75 nm² by 30 Å, with a dipole correction. Its k-mesh is 2×2 shifted for structures and 3×3 for energies, which are extrapolated from a Gaussian smearing of 0.2 eV. Each energy had a search for lower electronic states. rev-vdW-DF2's also tested for a magnet, and the other methods have spin only where it found one. In a bond or a structure the slab's atoms are marked (s) and the layer's (l), and z is from the slab's highest atom under the layer alone. Atoms count as bonded within 1.22 times the sum of their covalent radii plus 0.1 Å, and hollows of different stacking aren't told apart. Wavenumbers are with the slab held still, so by the reduced mass the stretch of a bond to one of its atoms is too low, by up to about half where that atom is much the lighter. The layer is held still too, so the stretch of a heavy atom's bond to one of its light atoms can be several times too low. The layer's copies are spectators, and whatever the equation names is added to them. Every structure has that same count, which stay whole on the slab but are arranged anew, and its energy is taken against the layer alone, as its own search arranged it, which needn't be the lowest way. What is added can squeeze the spectators into the rest of a small cell, which can cost more than on a wide face at this coverage. Only a metal atom that is added, bare or in a complex, may bond to spectators, and not if one of its ligands is their like. Any other bond to one counts as another species, and so as another step. Whether such a layer would form, or last at a process's temperature, isn't tested here.", "the_layer_alone_in_rev-vdW-DF2": {"copies_by_their_bonds": {"N to 2 Mo": 4, "H to 1 Mo; N to 2 Mo": 2}}, "known_errors": ["Against 9 binding energies of H, O and small molecules on Ru, Rh and Ir, derived from measurements, the mean absolute error was 0.33 eV (29% of the mean size) in rev-vdW-DF2, 0.49 (43%) in r²SCAN+rVV10, 0.33 (29%) in optB88-vdW and 0.29 (25%) in RPBE. In rev-vdW-DF2, all of them were too strong. RPBE's error is mostly that of NH₃ and two alkanes, which it binds too weakly or not at all. In rev-vdW-DF2, 7 differences between them of over 0.2 eV (0.61 on average) were 25% off, and 100% had the right sign. So rev-vdW-DF2 missed our pass mark (0.2 eV and 25%, with differences under 50% off and 85% right in sign). Trends between faces are barely tested. No measured case had a halogen, a precursor or a large ligand, or was on Mo or a compound.", "In all 26 whole reactions that were checked against tabulated enthalpies (of metal halides, carbonyls and RuO₄), all four methods put the way from the gaseous precursor to the film too far uphill, by a mean 1.6 to 1.9 eV a molecule (47% to 57% of the mean size). Their spread doesn't show this error, and how it's shared among the steps is unknown.", "That check is of clean faces. Among spectators only two values were checked, water's binding among O on Ru and CO's barrier to burning among O on Rh (with 0.44 of a layer, against the measured 0.5), and the mean absolute error was 0.18 eV (20% of the mean size) in rev-vdW-DF2, 0.33 (37%) in r²SCAN+rVV10, 0.18 (21%) in optB88-vdW and 0.27 (30%) in RPBE. These are too few for a pass.", "A lower arrangement may exist. A fragment that is no step's reactant has seldom had such a start.", "Of 161 random states and tops on covered faces, a search twice as long from another seed found one lower by over 0.1 eV for 29 (18%), by 1.12 eV at most, and only a higher one for 25. It found one for 1 of the 2 that had none.", "In 14 random cases with no spin in the narrower cells, VASP's r²SCAN+rVV10 gave the saddles' heights over their two ends within 0.008 eV of this program's on average (1.0% of their mean size), and 0.04 eV at worst."], "search": "The learned potential PET-MAD relaxed 56 starts, and then 32 changes to the lowest. The starts brought the free molecule down onto the layer or into a hole in it, or took its poses from the clean face, so a lower form may lie behind a barrier. Some were set aside, as it broke up (1 start); a spectator broke up (1 start). Another learned potential relaxed the lowest again. DFT relaxed 5 of the proposed structures.", "reaction": "Mo((CH3)3CN)2(N(CH3)2)2(g) → Mo((CH3)3CN)2(N(CH3)2)2*", "its_energy_eV": {"covered": {"rev-vdW-DF2": -0.53, "r²SCAN+rVV10": -0.69, "optB88-vdW": -0.91, "RPBE": 1.3, "range": "2.21 eV, 258% of their mean size (0.38 eV without RPBE)", "signs": "differ, but only by RPBE's"}, "clean": {"rev-vdW-DF2": -4.68, "r²SCAN+rVV10": -5.28, "optB88-vdW": -4.69, "RPBE": -0.43}}, "rise_from_the_clean_face_eV": {"rev-vdW-DF2": 4.15, "r²SCAN+rVV10": 4.59, "optB88-vdW": 3.77, "RPBE": 1.73, "range": "2.86 eV, 80% of their mean size (0.82 eV without RPBE)", "signs": "agree"}, "entrance": "PET-MAD pressed the molecule through the layer onto the slab and lifted it off in several ways, and DFT relaxed only the highest point of the lowest one or two, with the height of its centre held and springs that keep its bonds from stretching far, which can raise it. A point whose layer then moved by over 0.8 Å is passed over, so the easiest way in may be lower. It lay 5.6 Å from the slab, and at 0.87 eV against the free molecule in rev-vdW-DF2. It was still 1.7 Å above the layer there, so that energy probably comes from bending the molecule or rearranging the layer, which weren't told apart. It may be a real cost of getting ready to bind, or may be the search's. The layer moved by up to 0.3 Å in that relaxation, so a point further in may lie higher.", "in_rev-vdW-DF2": {"bonded": "it lies clear of the slab", "bonded_on_the_clean_face": "Mo to 4 Mo; N to 1 Mo (×4)", "bonds_to_the_slab_Å": "none, and the nearest contact is 3.53 Å", "own_bonds_Å": {"C2–C6": 1.54, "C6–C7": 1.54, "C6–C11": 1.54, "Mo1–N15": 1.77, "C6–N15": 1.45, "C16–C20": 1.53, "C20–C21": 1.54, "C20–C25": 1.54, "Mo1–N29": 1.77, "C20–N29": 1.44, "Mo1–N34": 1.97, "C30–N34": 1.45, "N34–C35": 1.45, "Mo1–N43": 1.98, "C39–N43": 1.45, "N43–C44": 1.45}, "bader_charge_e": -0.06, "bader_charges_e": {"Mo1": 2.16, "C2": 0.03, "C6": 0.4, "C7": 0.02, "C11": 0.03, "N15": -1.09, "C16": 0.02, "C20": 0.4, "C21": 0.03, "C25": 0.02, "N29": -1.08, "C30": 0.35, "N34": -1.09, "C35": 0.35, "C39": 0.34, "N43": -1.09, "C44": 0.34}, "work_function_eV": {"the_layer_alone": 3.29, "with_it": 3.24}, "wavenumbers_cm-1": "18 25 33 35 41 47 52 61 65 70 76 82 87 91 96 130 134 163 176 194 199 206 216 218 232 238 242 263 264 274 278 280 310 318 328 328 338 354 362 367 372 456 502 509 520 561 567 574 582 788 793 887 889 892 899 924 931 952 966 1003 1005 1007 1011 1038 1040 1065 1066 1103 1109 1117 1128 1151 1152 1183 1189 1190 1193 1197 1229 1234 1239 1323 1332 1333 1334 1361 1365 1383 1386 1403 1409 1409 1415 1420 1422 1424 1426 1427 1430 1431 1432 1435 1436 1438 1438 1439 1441 1454 1456 1457 1459 2848 2855 2858 2863 2876 2888 2891 2898 2922 2928 2930 2930 2935 2936 2991 2999 2999 3000 3004 3006 3007 3009 3012 3013 3018 3020 3022 3024 3033 3035", "to_the_nearest_spectators_Å": ["H8–H(l) 2.11", "H28–H(l) 2.23", "H10–H(l) 2.39"], "structure_Å": "Mo1 0.00 0.00 6.44; C2 2.36 -3.37 6.12; H3 2.59 -4.38 5.75; H4 2.29 -3.41 7.22; H5 3.19 -2.70 5.85; C6 1.04 -2.86 5.52; C7 1.17 -2.80 3.99; H8 0.25 -2.41 3.53; H9 1.37 -3.80 3.56; H10 2.00 -2.14 3.69; C11 -0.12 -3.80 5.91; H12 -0.22 -3.83 7.01; H13 0.07 -4.82 5.55; H14 -1.06 -3.43 5.48; N15 0.78 -1.54 6.03; C16 -2.70 -0.93 3.96; H17 -2.64 -1.83 4.59; H18 -1.83 -0.91 3.28; H19 -3.61 -0.99 3.34; C20 -2.73 0.32 4.85; C21 -3.93 0.25 5.80; H22 -3.97 1.14 6.45; H23 -3.86 -0.65 6.44; H24 -4.87 0.19 5.22; C25 -2.83 1.59 3.98; H26 -2.91 2.48 4.61; H27 -1.95 1.70 3.33; H28 -3.72 1.53 3.33; N29 -1.52 0.40 5.63; C30 0.26 -0.99 9.31; H31 1.04 -1.58 8.81; H32 0.73 -0.41 10.13; H33 -0.47 -1.69 9.78; N34 -0.41 -0.11 8.37; C35 -1.48 0.65 9.00; H36 -1.99 1.29 8.27; H37 -1.08 1.30 9.81; H38 -2.23 -0.02 9.46; C39 0.87 2.84 5.73; H40 1.48 3.22 4.89; H41 -0.18 2.87 5.44; H42 1.03 3.53 6.58; N43 1.26 1.48 6.06; C44 2.68 1.37 6.37; H45 2.95 1.92 7.29; H46 2.96 0.31 6.51; H47 3.29 1.79 5.54; H(l) -1.21 -3.78 2.85; H(l) -5.78 2.34 3.16; H(l) 3.74 -2.48 2.09"}, "notes": ["Mo((CH3)3CN)2(N(CH3)2)2* is bound differently on the clean face (Mo to 4 Mo; N to 1 Mo (×4)), so the two faces' values are of unlike states."], "run_times": ["a search for a fragment's layers with the learned potential PET-MAD (217 atoms): 5,768 s on 16 vCPUs (AMD EPYC).", "anneals by molecular dynamics, and relaxations with a learned potential, and not DFT (154 atoms): 103 s on one shared H100.", "relaxations with a learned potential, and not DFT, 2 runs (154 to 201 atoms): 1 to 3 s each on one shared H100.", "rev-vdW-DF2 relaxation of a slab in our DFT code, 9 runs (154 to 201 atoms): 235 to 4,863 s each on 16 vCPUs (AMD EPYC, Intel Xeon).", "rev-vdW-DF2 single point on a slab in our DFT code, with a search for lower electronic states, 3 runs (154 atoms): 135 to 1,616 s each on 16 vCPUs (AMD EPYC, Intel Xeon).", "a search for a fragment's poses with the learned potential PET-MAD (147 atoms): 1,526 s on 16 vCPUs (AMD EPYC).", "a search for a fragment's poses among spectators with the learned potential PET-MAD (201 atoms): 4,724 s on 16 vCPUs (Intel Xeon).", "a run of our DFT code that needed more memory, 2 runs (154 atoms): 187 to 334 s each on 16 vCPUs (AMD EPYC, Intel Xeon).", "rev-vdW-DF2 single point on a slab in our DFT code, with a search for lower electronic states, 4 runs (154 to 201 atoms): 398 to 1,347 s each on 32 vCPUs (AMD EPYC, Intel Xeon).", "r²SCAN+rVV10 single point on a slab in our DFT code, with a search for lower electronic states, 2 runs (154 atoms): 416 to 459 s each on 16 vCPUs (AMD EPYC).", "optB88-vdW single point on a slab in our DFT code, with a search for lower electronic states, 2 runs (154 atoms): 161 to 162 s each on 16 vCPUs (AMD EPYC).", "RPBE single point on a slab in our DFT code, with a search for lower electronic states, 2 runs (154 atoms): 358 to 386 s each on 16 vCPUs (Intel Xeon).", "rev-vdW-DF2 force constants of an adsorbate by finite differences in our DFT code, 8 runs (201 atoms): 1,834 to 5,594 s each on 16 vCPUs (AMD EPYC, Intel Xeon).", "r²SCAN+rVV10 single point on a slab in our DFT code, with a search for lower electronic states, 2 runs (201 atoms): 432 to 820 s each on 32 vCPUs (Intel Xeon).", "optB88-vdW single point on a slab in our DFT code, with a search for lower electronic states, 2 runs (201 atoms): 113 to 282 s each on 32 vCPUs (AMD EPYC, Intel Xeon).", "RPBE single point on a slab in our DFT code, with a search for lower electronic states, 2 runs (201 atoms): 94 to 148 s each on 32 vCPUs (AMD EPYC, Intel Xeon).", "rev-vdW-DF2 relaxation with a molecule's height held in our DFT code, with the learned potential PET-MAD choosing the steps, 2 runs (201 atoms): 686 to 1,491 s each on 16 vCPUs (AMD EPYC)."]}